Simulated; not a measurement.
{"formula": "Ce3TiSb5", "space_group": "P6_3/mcm", "property": "surface energy and work function", "of": {"face": "(0 0 0 1)", "terminations": ["Ce3Sb3, with TiSb2 at 1.55 Å beneath it as cut", "TiSb2, with Ce3Sb3 at 1.56 Å beneath it as cut"]}, "method": {"name": "r²SCAN+rVV10 on a slab", "program": "dft"}, "notes": ["The slab's two sides differ, so its energy and stress are their means, and any pair of numbers is in the order of the terminations.", "The slab is bare and stoichiometric. A learned potential (PET-OMat) chose its cut and starting positions, from which r²SCAN+rVV10 relaxed it, with its middle held.", "The values leave out spin–orbit coupling.", "The remaining notes are on the crystal's structure and ground state.", "r²SCAN leaves the 4f electron of trivalent Ce at the Fermi level, which can make an insulator a metal. A partly filled 4f shell has several states in r²SCAN, and a calculation can end in one that is up to 0.1 eV per atom above the lowest.", "r²SCAN+rVV10 can give a metal moments that are too large, or that the real one lacks, and can choose the wrong order."], "caution": "Some of these results are doubtful; see the notes after them.", "structure": {"cell": {"a": 9.429, "c": 6.217}, "sites": [["Ce", "6g", 0.3833, 0, 0.25], ["Ti", "2b", 0, 0, 0], ["Sb", "4d", "1/3", "2/3", 0], ["Sb", "6g", 0.7479, 0, 0.25]], "relaxed_in": "r²SCAN+rVV10", "starting_structure": "a measured one from the Crystallography Open Database", "slab": {"atoms": 36, "thickness_A": 12.4, "surface_cell": {"a": 9.43, "b": 9.43, "gamma": 120.0}}}, "values": {"mean_surface_energy_J_per_m2": null, "work_function_eV": null}, "ground_state": {"method": "r²SCAN+rVV10", "program": "dft", "energy_above_hull_meV_per_atom": 0, "magnetic_order": "ferromagnetic", "kind_of_order_is_decided_in_this_method": false}, "notes_on_the_results": {"notes": ["Those differ slightly, which adds to the error of any difference between the runs, and can by itself fail a check.", "The slab, or the cell that it's set against, may not have kept the crystal's state of spins and orbitals. So its figures are unreliable, and none is given as a value.", "The cut breaks 15.6 Ce–Sb (3.32 to 3.35 Å), 3.9 Ce–Ce (3.81 Å), 3.9 Ti–Sb (2.84 Å), 2.6 Sb–Sb (3.11 Å) and 1.3 Ti–Ti (3.11 Å) bonds per nm², for the two new faces together.", "The remaining notes are on the crystal's structure and ground state.", "The magnetic order is undecided, since the lowest states are too close to rank with confidence."], "on_the_method": {"known_error": "None applies, since it gives no value."}}, "run_times": {"this_property": ["The learned potential PET-OMat, first guess at the structure, which DFT may not use (18 atoms): 6 s on 4 vCPUs (AMD EPYC).", "The learned potential PET-OMat, screening and relaxations of candidate slabs, 3 runs (at most 96 atoms): from 22 s (1 face) to 90 s (11 faces) on 16 vCPUs (Intel Xeon), summing to 2.7 min.", "r²SCAN+rVV10 relaxation in a fixed cell (36 atoms, 24 k-points, spin-polarised, cell with vacuum, 4 steps): 29 min on 16 vCPUs (Intel Xeon).", "r²SCAN+rVV10 relaxation in a fixed cell (36 atoms, 16 k-points, spin-polarised, cell with vacuum, 6 steps): 2.7 h on 32 vCPUs (Intel Xeon).", "r²SCAN+rVV10 single point, 3 runs (spin-polarised): from 4.8 min (18 atoms, 396 k-points) to 38 min (36 atoms, 54 k-points, cell with vacuum) on 16 vCPUs (Intel Xeon), summing to 56 min.", "r²SCAN+rVV10 single point (36 atoms, 36 k-points, spin-polarised, cell with vacuum): 75 min on 32 vCPUs (Intel Xeon).", "r²SCAN+rVV10 relaxation in a fixed cell, with its SCF unconverged (36 atoms, 16 k-points, spin-polarised, cell with vacuum): 24 min on 16 vCPUs (Intel Xeon).", "r²SCAN+rVV10 relaxation in a fixed cell, with its SCF unconverged, 2 runs (72 atoms, 12 k-points, spin-polarised, cell with vacuum): 68 min to 1.8 h each on 32 vCPUs (Intel Xeon).", "r²SCAN+rVV10 single point, with its SCF unconverged (36 atoms, 36 k-points, spin-polarised, cell with vacuum): 71 min on 16 vCPUs (Intel Xeon).", "r²SCAN+rVV10 relaxation in a fixed cell, out of memory (72 atoms, 12 k-points, spin-polarised, cell with vacuum): 4 s on 32 vCPUs (Intel Xeon).", "r²SCAN+rVV10 relaxation in a fixed cell, 2 runs (54 atoms, 16 k-points, spin-polarised, cell with vacuum): 34 min (7 steps) and 1.8 h (15 steps) on 16 vCPUs (Intel Xeon).", "r²SCAN+rVV10 single point, 3 runs (spin-polarised): from 6.0 min (18 atoms, 420 k-points) to 38 min (54 atoms, 30 k-points, cell with vacuum) on 16 vCPUs (Intel Xeon), summing to 82 min.", "Together these used 329 vCPU-hours.", "These runs were for 5 cuts of its faces together."]}}